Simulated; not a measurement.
{"material": "Pm-3m Ni₃Si(100) on Cmcm TiSi₂(010)", "family": "joints between two conductors", "design": {"substrate": "TiSi2 Cmcm", "film": "Ni3Si", "fit": 1}, "method": "One abrupt interface between two stoichiometric slabs in vacuum, at 0 K, with the film strained to the substrate. Indices are on the axes of each space group's standard setting. Each crystal was relaxed beforehand in r²SCAN+rVV10 in VASP. The learned potential PET-MAD ranked its faces and endings, and with D3 chose the arrangement, and but for magnetic metals and some other magnets set the film's thinning and inner displacements and each slab's far face, which DFT holds as they are. r²SCAN+rVV10 in our DFT code (PAW, 480 eV, dipole correction) relaxed up to 6 Å on each side of the interface, and the same atoms of each slab alone, for up to three pairs of endings. The values are those of the pair with the highest work of separation less the cost of its two cuts, which is the potential's less what the bare slabs gain in DFT.", "check_against_measurements": {"summary": "The works were compared with published values for 30 pairs. The 6 pairs of solid elements, whose values rest on estimated surface energies, were 0.27 J/m² off (root mean square), but the 24 of a metal on a carbide, nitride or boride, mostly measured as liquid drops and then raised by 28% (the median by which the solid metals' calculated surface energies exceed their liquids' measured surface tensions), were 1.3 J/m² too high on average, and their differences hardly beat predicting none (1.15 against 1.26 J/m²). The work functions of 41 faces, nearly all of elements, were 0.31 eV off, and 0.11 eV too low on average. Works between other compounds, and the distance, are unchecked. About a fifth of the library was added after this comparison: most of its magnets, ordered alloys and semimetals, every crystal of over 24 atoms, and those with Pr, Nd or a noble gas.", "properties": {"work of separation": {"bar": "missed, with an error in a change of 1.18 J/m², against a bar of 0.45 and 1.44 for predicting no change", "least_change_taken_as_resolved": "1.45 J/m²"}, "contact potential": {"bar": "missed, with an error in a change of 0.41 eV, against a bar of 0.30 and 0.82 for predicting no change", "least_change_taken_as_resolved": "0.45 eV"}}}, "warnings": ["Nothing tests how far the two crystals would react in time, or whether this interface could be grown. Other faces, endings or oxygen contents can give very different values."], "substrate": {"formula": "TiSi2", "space_group": "Cmcm", "lattice_lengths_A": [3.522, 13.501, 3.563], "face": "(010)", "cells_in_the_ending": 1, "outer_planes_before_relaxing": "Si, Ti at 0.6 Å, Si₂ at 2.6 Å", "on_the_relaxed_bare_face": "each element's outermost atom lies at a depth of 0.0 Å for Si and 0.5 Å for Ti", "bare_work_function_eV": 4.24}, "film": {"formula": "Ni3Si", "space_group": "Pm-3m", "lattice_lengths_A": [3.458, 3.458, 3.458], "face": "(100)", "cells_in_the_ending": 1, "outer_planes_before_relaxing": "Ni₂, NiSi at 1.7 Å", "on_the_relaxed_bare_face": "each element's outermost atom lies at a depth of 0.0 Å for Ni and 1.5 Å for Si", "note": "The lattice lengths are the unstrained crystal's, and the bare levels the strained film's.", "bare_work_function_eV": 4.98}, "fit": "1 cell of Ni₃Si(100) on 1 of TiSi₂(010), with [001] along [100], in 12.6 Å² and 28 atoms; the film is strained by +3.0% and +1.9% in the plane and −2.4% along its normal", "values": {"work_of_separation_J_per_m2": 5.83, "shortest_distance_across_A": 2.26, "contact_potential_eV": 0.74}, "standard_errors": {"work_of_separation_J_per_m2": 0.02, "contact_potential_eV": 0.53, "shortest_distance_across_A": 0.01}, "definitions": {"work_of_separation_J_per_m2": "The energy to part the interface into two relaxed slabs, with the film still strained.", "shortest_distance_across_A": "The shortest distance between an atom of the substrate and one of the film.", "contact_potential_eV": "The film's work function less the substrate's, on the bare faces that join.", "standard_errors": "Rough allowances for tied endings, a field in a slab, charge in r²SCAN's bands or a semimetal's gap on the k-mesh. They aren't statistical, and leave out the method's own error."}, "search": ["the learned potential PET-MAD, with D3's dispersion, relaxed 48 placings of 6 pairs of endings, and has a work of separation of 6.21 J/m² for this one", "TiSi₂ ends, before relaxing and in one cell of its face, in Si, Ti at 0.6 Å, Si₂ at 2.6 Å", "Ni₃Si ends, before relaxing and in one cell of its face, in Ni₂, NiSi at 1.7 Å"], "other_endings": ["in the same DFT with TiSi₂ ending in Si₂, Ti at 2.0 Å, Si at 2.6 Å, which ranks 0.07 J/m² behind: contact potential −0.32 eV and work of separation 5.87 J/m², with a bare work function of 5.30 eV for TiSi₂ and Ni–Si nearest across (its joined cell's furthest atom, of Ni, moved 0.17 Å)", "in the same DFT with TiSi₂ ending in Ti, Si at 0.6 Å, Si at 2.2 Å, Ti at 2.8 Å, which ranks 0.80 J/m² behind: contact potential +1.28 eV and work of separation 5.19 J/m², with a bare work function of 3.70 eV for TiSi₂ and Ni–Si nearest across (its joined cell's furthest atom, of Si, moved 0.50 Å)", "another pair of endings ties with the first, in this ranking or in the potential's alone, so its values could have come first"], "bonding": "shortest distance across 2.26 Å (Ni–Si, the film's atom first); contacts within 1.17 times their covalent radii and 0.7 Å of both atoms' shortest: Ni–Si 31.9 per nm² at 2.26–2.28 Å, Ni–Ti 31.9 per nm² at 2.84–2.85 Å", "structure": {"cell_A": [[3.522, 0.0, 0.0], [0.0, 3.563, 0.0], [0.0, 0.0, 38.4]], "symbols": "Si Ti Si Si Ti Si Si Ti Si Si Ti Si Ni Si Ni Ni Ni Si Ni Ni Ni Si Ni Ni Ni Si Ni Ni", "substrate_atoms": 12, "positions_from_the_learned_potential_A": [[1.76, 0.89, 6.62], [0.0, 2.67, 7.21], [0.0, 0.89, 9.16], [1.76, 2.67, 9.18], [1.76, 0.89, 11.18], [0.0, 2.67, 11.75], [3.52, 0.89, 13.33], [1.76, 2.67, 13.91], [1.76, 0.89, 15.88], [0.0, 2.67, 15.9], [0.0, 0.89, 17.83], [1.76, 2.67, 18.57], [1.77, 2.67, 31.78], [0.01, 0.89, 31.65], [1.77, 0.89, 30.08], [0.01, 2.67, 30.08], [1.76, 2.67, 28.4], [0.01, 0.89, 28.38], [1.77, 0.89, 26.72], [0.0, 2.67, 26.72], [1.77, 2.67, 25.03], [0.0, 0.89, 25.03], [1.76, 0.89, 23.36], [0.0, 2.67, 23.36], [1.76, 2.67, 21.7], [0.0, 0.89, 21.66], [1.76, 0.89, 20.01], [0.0, 2.67, 20.01]], "relaxed_positions_A": [[1.76, 0.89, 6.62], [0.0, 2.67, 7.21], [0.0, 0.89, 9.16], [1.76, 2.67, 9.18], [1.76, 0.89, 11.18], [0.0, 2.67, 11.75], [3.52, 0.89, 13.33], [1.76, 2.67, 13.9], [1.76, 0.89, 15.9], [0.0, 2.67, 15.9], [0.0, 0.89, 17.85], [1.76, 2.67, 18.65], [1.76, 2.67, 31.88], [0.01, 0.89, 31.75], [1.77, 0.89, 30.18], [0.0, 2.67, 30.18], [1.76, 2.67, 28.49], [0.0, 0.89, 28.48], [1.76, 0.89, 26.82], [0.0, 2.67, 26.82], [1.76, 2.67, 25.13], [0.0, 0.89, 25.13], [1.76, 0.89, 23.45], [0.0, 2.67, 23.45], [1.76, 2.67, 21.79], [0.0, 0.89, 21.72], [1.76, 0.89, 20.07], [0.0, 2.67, 20.07]], "largest_force_eV_per_A": 0.021}, "run_times": ["structure search with the learned potential PET-MAD and D3 (28 atoms): 116 s on 16 vCPUs (AMD EPYC).", "r²SCAN+rVV10 relaxation of a slab in our DFT code, 7 runs (12 to 28 atoms): 16 to 68 s each on 16 vCPUs (AMD EPYC, Intel Xeon).", "r²SCAN+rVV10 single point of a slab in our DFT code, 7 runs (12 to 28 atoms): 12 to 85 s each on 16 vCPUs (AMD EPYC)."]}